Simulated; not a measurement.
{"series": "dissociative adsorption, as the site's atoms change (reaction: Ge₂H₆(g) → Ge₂H₅* + H*; crystal: Si; face: (001)-2×1; cover of the other sites: none; site: the two atoms of one dimer)", "what_changes": "the site's atoms", "about": "These values are gathered from the members' own records, and the series may have further members that aren't given here. A pair of members is compared in the methods that have both. The methods disagree on it if two put it in opposite orders, each by more than any stated margin, and it's otherwise too close to tell if one is within that margin. Signs are counted likewise. A percentage is null where the mean size is within the margin. Agreement between methods doesn't show that they're right.", "quantities": [{"quantity": "the barrier from the lowest earlier minimum on the surface to the saddle, in eV"}, {"quantity": "the largest rise on the whole way from the reactants to the products, any desorption included, in eV"}, {"quantity": "the saddle's energy from the gas, in eV"}, {"quantity": "the adsorption energy, in eV", "methods_and_checks": ["Plane-wave PAW DFT on slabs in the DFT code, with no zero-point terms. A learned potential proposed the structures, r²SCAN+rVV10 converged them, and any other method is a single point on those. This sort of step missed our check against measurements. Against 3 measured activation energies of hydrides' and HCl's sticking on Si(001) and Ge(001), with zero-point terms added and the lowest of our mechanisms for each, r²SCAN+rVV10 was off by 0.33 eV on average (98% of their mean size), and too low in each. On the same structures the error was 0.26 eV (77%) in HSE06-D3(BJ), 0.21 eV (62%) in rev-vdW-DF2, 0.19 eV (57%) in RPBE. An apparent activation energy of sticking is only a rough measure of the saddle's energy from the gas. RPBE has no dispersion term, so can put a state that dispersion binds, as it does a large adsorbed molecule, far too high. The methods' agreement is therefore also counted without it."], "members": [{"member": "at the two atoms of one dimer (bare Ge and bare Ge)", "note": "Its own record lists a doubt.", "r²SCAN+rVV10": -0.74, "HSE06-D3(BJ)": -0.92, "rev-vdW-DF2": -0.71, "RPBE": -0.01}, {"member": "at the two atoms of one dimer (bare Si and bare Ge)", "note": "Its own record lists a doubt.", "r²SCAN+rVV10": -0.77, "HSE06-D3(BJ)": -0.97, "rev-vdW-DF2": -0.72, "RPBE": 0.03}, {"member": "at the two atoms of one dimer (bare Si and bare Si)", "r²SCAN+rVV10": -0.71, "HSE06-D3(BJ)": -0.91, "rev-vdW-DF2": -0.68, "RPBE": 0.05}], "agreement": {"margin": 0.03, "all methods but RPBE": {"on_each_member's_sign": {"agree": 3, "disagree": 0}, "on_each_pair's_order": {"agree": 1, "disagree": 0, "too_close_to_tell": 2}}, "all methods": {"on_each_member's_sign": {"agree": 0, "disagree": 1, "too_close_to_tell": 2}, "on_each_pair's_order": {"agree": 0, "disagree": 1, "too_close_to_tell": 2}}, "HSE06-D3(BJ) against r²SCAN+rVV10": {"on_each_member's_sign": {"agree": 3, "disagree": 0}, "on_each_pair's_order": {"agree": 1, "disagree": 0, "too_close_to_tell": 2}, "mean_difference": -0.193, "mean_absolute_difference_as_percent_of_the_mean_size": 26.1, "mean_absolute_difference_in_changes_between_members_as_percent_of_their_mean_size": 33.3}, "rev-vdW-DF2 against r²SCAN+rVV10": {"on_each_member's_sign": {"agree": 3, "disagree": 0}, "on_each_pair's_order": {"agree": 1, "disagree": 0, "too_close_to_tell": 2}, "mean_difference": 0.0367, "mean_absolute_difference_as_percent_of_the_mean_size": 5.0, "mean_absolute_difference_in_changes_between_members_as_percent_of_their_mean_size": 33.3}, "RPBE against r²SCAN+rVV10": {"on_each_member's_sign": {"agree": 0, "disagree": 1, "too_close_to_tell": 2}, "on_each_pair's_order": {"agree": 0, "disagree": 0, "too_close_to_tell": 3}, "mean_difference": 0.763, "mean_absolute_difference_as_percent_of_the_mean_size": 103.2, "mean_absolute_difference_in_changes_between_members_as_percent_of_their_mean_size": 116.7}}}, {"quantity": "the reaction energy, in eV", "methods_and_checks": ["Plane-wave PAW DFT on slabs in the DFT code, with no zero-point terms. A learned potential proposed the structures, r²SCAN+rVV10 converged them, and any other method is a single point on those. This sort of step missed our check against measurements. Against 3 measured activation energies of hydrides' and HCl's sticking on Si(001) and Ge(001), with zero-point terms added and the lowest of our mechanisms for each, r²SCAN+rVV10 was off by 0.33 eV on average (98% of their mean size), and too low in each. On the same structures the error was 0.26 eV (77%) in HSE06-D3(BJ), 0.21 eV (62%) in rev-vdW-DF2, 0.19 eV (57%) in RPBE. An apparent activation energy of sticking is only a rough measure of the saddle's energy from the gas. RPBE has no dispersion term, so can put a state that dispersion binds, as it does a large adsorbed molecule, far too high. The methods' agreement is therefore also counted without it."], "members": [{"member": "at the two atoms of one dimer (bare Ge and bare Ge)", "note": "Its own record lists a doubt.", "r²SCAN+rVV10": -2.14, "HSE06-D3(BJ)": -2.31, "rev-vdW-DF2": -1.83, "RPBE": -1.09}, {"member": "at the two atoms of one dimer (bare Si and bare Ge)", "note": "Its own record lists a doubt.", "r²SCAN+rVV10": -2.47, "HSE06-D3(BJ)": -2.62, "rev-vdW-DF2": -2.19, "RPBE": -1.45}, {"member": "at the two atoms of one dimer (bare Si and bare Si)", "r²SCAN+rVV10": -2.78, "HSE06-D3(BJ)": -2.92, "rev-vdW-DF2": -2.55, "RPBE": -1.83}], "agreement": {"margin": 0.03, "all methods but RPBE": {"on_each_member's_sign": {"agree": 3, "disagree": 0}, "on_each_pair's_order": {"agree": 3, "disagree": 0}}, "all methods": {"on_each_member's_sign": {"agree": 3, "disagree": 0}, "on_each_pair's_order": {"agree": 3, "disagree": 0}}, "HSE06-D3(BJ) against r²SCAN+rVV10": {"on_each_member's_sign": {"agree": 3, "disagree": 0}, "on_each_pair's_order": {"agree": 3, "disagree": 0}, "mean_difference": -0.153, "mean_absolute_difference_as_percent_of_the_mean_size": 6.2, "mean_absolute_difference_in_changes_between_members_as_percent_of_their_mean_size": 4.7}, "rev-vdW-DF2 against r²SCAN+rVV10": {"on_each_member's_sign": {"agree": 3, "disagree": 0}, "on_each_pair's_order": {"agree": 3, "disagree": 0}, "mean_difference": 0.273, "mean_absolute_difference_as_percent_of_the_mean_size": 11.1, "mean_absolute_difference_in_changes_between_members_as_percent_of_their_mean_size": 12.5}, "RPBE against r²SCAN+rVV10": {"on_each_member's_sign": {"agree": 3, "disagree": 0}, "on_each_pair's_order": {"agree": 3, "disagree": 0}, "mean_difference": 1.01, "mean_absolute_difference_as_percent_of_the_mean_size": 40.9, "mean_absolute_difference_in_changes_between_members_as_percent_of_their_mean_size": 15.6}}}]}